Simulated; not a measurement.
{"material": "amorphous Al₀.₆Zr₀.₄O₁.₇ on Ge", "family": "amorphous insulators on silicon, germanium and other cubic channels", "design": {"channel": "Ge", "host": "Al", "guest": "Zr", "share": 0.4, "nitrogen": 0}, "what": "one periodic stack of amorphous Al₀.₆Zr₀.₄O₁.₇ and Ge(001), with two interfaces", "formula": "Al30Zr20Ge88O101", "method": "A stack is periodic, with two abrupt interfaces on Ge(001), and has no native oxide, interlayer, hydrogen or fixed charge. The insulator has just enough extra anions to take the electrons of the faces' cut bonds. The insulator was melted and quenched between the faces by the learned potential PET-MAD, with every mass set to 25 u, under restraints that keep the channel whole, its back bonds free of anions, the anions apart and the film unpolarised. Then r²SCAN relaxed it for up to about eight steps at one k-point, with the channel's inner planes held, and lined up the two sides by the potentials at their atoms. The insulator's edges are medians over 6 cells of the glass alone, which PET-MAD quenched and r²SCAN relaxed. They are from PBE0 with 1/ε∞ of exact exchange, in one snapshot of PET-MAD's zero-point and 300 K vibrations. The channel's edges are HSE06's at r²SCAN's lattice, with the valence edge raised as spin–orbit coupling raises r²SCAN's. The code is our DFT code, but for the channel's lattice and spin–orbit shift and the glass's ε∞, which are VASP's.", "check_against_measurements": {"summary": "This method failed its check, against internal photoemission from one group on 12 channels and photoemission from seven groups on silicon. Between channels, a change in the insulator's conduction edge over the channel's valence edge was 0.68 eV off (root mean square), where 0.5 was allowed and predicting no change gives 0.70. A change of insulator was 0.69 eV off for electrons, against 0.64, and 0.87 for holes, against 0.92. Without silica, both were about twice as far off as predicting no change. Against internal photoemission, the conduction edges of insulators other than silica lay 0.5 eV too low on silicon, on average, and 0.5 eV too high on germanium. Barriers for holes were 0.7 eV too high on average, and Al₂O₃'s and HfO₂'s on silicon 0.9 to 2.3 eV too high. Nine of the alloy channels weren't compared, SiGe among them. The channel's gap, which the barrier for electrons subtracts, is unchecked, as are the density, the permittivity and the bonds.", "properties": {}}, "caveats": ["The potential feels no long-range field, and it sets where the ions near the interface end up, and so the interface's dipole. Melting eight pairs again in r²SCAN moved their mean barriers by up to 0.7 eV, and the standard errors leave that out.", "A stack has a gap if r²SCAN gives it over 0.3 eV at its one k-point. The others are averaged in, and the mean is unsound if they are the majority.", "By our own rule, a cell is partly crystallised if its cations' strongest Bragg peak is over half a perfect crystal's. Glassy ones have 0.15 to 0.4 of it, and some lie between.", "The hybrid's gaps of these glasses can miss those of real films by about 2 eV either way. Silica's is 9.9 eV against a measured 8.9 (Afanas'ev and Stesmans, 2000)."], "against_photoemission": "This very pair wasn't compared. In the check's Al₂O₃ on Ge, the insulator's conduction edge over the channel's valence edge is 0.58 eV above one group's measured value, and the barrier for holes is 0.48 eV above what follows from that group's gap of the insulator. This design may miss by another amount.", "this_stack": {"electron_barrier_ev": 2.453, "hole_barrier_ev": 3.566, "r2scan_gap_at_one_k_point_ev": 0.673}, "mean_of_all_stacks": {"electron_barrier_ev": 2.967, "hole_barrier_ev": 3.052, "percent_with_a_gap": 90.0}, "partly_crystallised": false, "strongest_bragg_peak_of_the_cations": 0.191, "mean_atom_of_the_channel_faces": {"bonds_to_insulator_anions": 2.062, "bonds_to_insulator_cations": 0.0, "bonds_along_the_face": 0.0, "share_with_under_four_bonds": 0.0}, "largest_force_left_ev_angstrom": 0.107, "quench_ps": 13.8, "structure_from_learned_potential": {"lattice_angstrom": [[11.361, 0.0, 0.0], [0.0, 11.361, 0.0], [0.0, 0.0, 30.791]], "sites_fractional": [["Ge", 0.9934, 0.9876, 0.463], ["Ge", 0.2566, 0.2705, 0.4717], ["Ge", 0.9705, 0.4699, 0.4467], ["Ge", 0.2846, 0.7501, 0.4762], ["Ge", 0.4822, 0.9725, 0.4569], ["Ge", 0.7627, 0.2729, 0.4634], ["Ge", 0.4906, 0.468, 0.4603], ["Ge", 0.7676, 0.7921, 0.4665], ["Ge", 0.1253, 0.3585, 0.413], ["Ge", 0.3607, 0.1228, 0.4208], ["Ge", 0.1337, 0.8614, 0.423], ["Ge", 0.3821, 0.6228, 0.4198], ["Ge", 0.6252, 0.3659, 0.4123], ["Ge", 0.872, 0.1229, 0.4186], ["Ge", 0.6233, 0.8657, 0.4123], ["Ge", 0.8597, 0.6328, 0.4172], ["Ge", 0.9955, 0.2399, 0.3687], ["Ge", 0.2447, 0.9956, 0.3724], ["Ge", 0.0005, 0.7481, 0.3724], ["Ge", 0.2502, 0.5001, 0.3719], ["Ge", 0.4931, 0.2408, 0.3706], ["Ge", 0.7478, 0.001, 0.3702], ["Ge", 0.4979, 0.7424, 0.3687], ["Ge", 0.7443, 0.5019, 0.3692], ["Ge", 0.125, 0.125, 0.3228], ["Ge", 0.375, 0.375, 0.3228], ["Ge", 0.125, 0.625, 0.3228], ["Ge", 0.375, 0.875, 0.3228], ["Ge", 0.625, 0.125, 0.3228], ["Ge", 0.875, 0.375, 0.3228], ["Ge", 0.625, 0.625, 0.3228], ["Ge", 0.875, 0.875, 0.3228], ["Ge", 0.0, 0.0, 0.2767], ["Ge", 0.25, 0.25, 0.2767], ["Ge", 0.0, 0.5, 0.2767], ["Ge", 0.25, 0.75, 0.2767], ["Ge", 0.5, 0.0, 0.2767], ["Ge", 0.75, 0.25, 0.2767], ["Ge", 0.5, 0.5, 0.2767], ["Ge", 0.75, 0.75, 0.2767], ["Ge", 0.125, 0.375, 0.2306], ["Ge", 0.375, 0.125, 0.2306], ["Ge", 0.125, 0.875, 0.2306], ["Ge", 0.375, 0.625, 0.2306], ["Ge", 0.625, 0.375, 0.2306], ["Ge", 0.875, 0.125, 0.2306], ["Ge", 0.625, 0.875, 0.2306], ["Ge", 0.875, 0.625, 0.2306], ["Ge", 0.0, 0.25, 0.1845], ["Ge", 0.25, 0.0, 0.1845], ["Ge", 0.0, 0.75, 0.1845], ["Ge", 0.25, 0.5, 0.1845], ["Ge", 0.5, 0.25, 0.1845], ["Ge", 0.75, 0.0, 0.1845], ["Ge", 0.5, 0.75, 0.1845], ["Ge", 0.75, 0.5, 0.1845], ["Ge", 0.125, 0.125, 0.1384], ["Ge", 0.375, 0.375, 0.1384], ["Ge", 0.125, 0.625, 0.1384], ["Ge", 0.375, 0.875, 0.1384], ["Ge", 0.625, 0.125, 0.1384], ["Ge", 0.875, 0.375, 0.1384], ["Ge", 0.625, 0.625, 0.1384], ["Ge", 0.875, 0.875, 0.1384], ["Ge", 0.0037, 0.0002, 0.0907], ["Ge", 0.2528, 0.2549, 0.0909], ["Ge", 0.9999, 0.5028, 0.096], ["Ge", 0.2573, 0.7507, 0.0921], ["Ge", 0.4966, 0.0061, 0.0899], ["Ge", 0.7547, 0.2512, 0.0912], ["Ge", 0.5056, 0.4983, 0.0892], ["Ge", 0.7545, 0.7472, 0.0906], ["Ge", 0.1306, 0.3929, 0.0512], ["Ge", 0.3849, 0.1498, 0.0401], ["Ge", 0.1408, 0.8856, 0.0459], ["Ge", 0.4036, 0.6502, 0.0455], ["Ge", 0.6417, 0.3772, 0.0411], ["Ge", 0.8964, 0.142, 0.0452], ["Ge", 0.6271, 0.8743, 0.0471], ["Ge", 0.8945, 0.6275, 0.0469], ["Ge", 0.0155, 0.2854, 0.9977], ["Ge", 0.267, 0.0111, 0.9961], ["Ge", 0.041, 0.7377, 0.0022], ["Ge", 0.2555, 0.5307, 0.011], ["Ge", 0.5482, 0.2361, 0.9881], ["Ge", 0.7442, 0.0256, 0.0104], ["Ge", 0.4866, 0.8148, 0.9862], ["Ge", 0.8013, 0.4814, 0.0008], ["O", 0.0872, 0.8666, 0.8153], ["O", 0.0074, 0.7276, 0.5497], ["O", 0.5727, 0.8842, 0.9394], ["O", 0.1867, 0.0546, 0.8612], ["O", 0.367, 0.625, 0.8781], ["O", 0.3483, 0.0804, 0.6921], ["O", 0.4761, 0.4051, 0.8519], ["O", 0.9025, 0.3779, 0.9749], ["O", 0.8762, 0.8029, 0.8047], ["O", 0.7336, 0.0366, 0.5651], ["Al", 0.6701, 0.9589, 0.7489], ["Al", 0.353, 0.2905, 0.8466], ["O", 0.9085, 0.2126, 0.7152], ["O", 0.3097, 0.5798, 0.6383], ["Zr", 0.8903, 0.251, 0.8528], ["O", 0.0751, 0.7683, 0.7352], ["O", 0.1902, 0.494, 0.5808], ["O", 0.0738, 0.5403, 0.4806], ["Al", 0.0537, 0.8344, 0.5834], ["Al", 0.3496, 0.2528, 0.5707], ["Al", 0.251, 0.9381, 0.8906], ["O", 0.2813, 0.2567, 0.8963], ["O", 0.1573, 0.8173, 0.8989], ["O", 0.6937, 0.7848, 0.5163], ["O", 0.0874, 0.5712, 0.7821], ["O", 0.319, 0.4423, 0.9701], ["O", 0.0856, 0.067, 0.771], ["O", 0.4838, 0.7356, 0.6739], ["Al", 0.0201, 0.4904, 0.7384], ["O", 0.8638, 0.4551, 0.744], ["O", 0.4439, 0.2507, 0.7455], ["Al", 0.7694, 0.4647, 0.8276], ["Al", 0.241, 0.1632, 0.6657], ["O", 0.579, 0.1606, 0.6665], ["O", 0.2672, 0.6571, 0.7172], ["Al", 0.9517, 0.9474, 0.9371], ["O", 0.1447, 0.0682, 0.6365], ["O", 0.7557, 0.5749, 0.9598], ["O", 0.2255, 0.2531, 0.5288], ["Zr", 0.0673, 0.571, 0.5423], ["O", 0.9323, 0.4789, 0.5658], ["O", 0.6567, 0.8307, 0.6084], ["O", 0.0703, 0.7879, 0.6384], ["O", 0.9204, 0.4303, 0.8373], ["O", 0.6758, 0.3695, 0.5885], ["O", 0.2722, 0.419, 0.8199], ["Al", 0.185, 0.6844, 0.7661], ["Zr", 0.7058, 0.7335, 0.8234], ["O", 0.0844, 0.6305, 0.8637], ["O", 0.4107, 0.4994, 0.7591], ["Al", 0.3921, 0.8371, 0.8019], ["O", 0.5103, 0.7322, 0.8215], ["O", 0.9327, 0.2026, 0.5845], ["O", 0.5764, 0.057, 0.7711], ["O", 0.8001, 0.0568, 0.6476], ["Zr", 0.4942, 0.7737, 0.8909], ["O", 0.0871, 0.3603, 0.7645], ["O", 0.9955, 0.9735, 0.6976], ["O", 0.062, 0.0584, 0.5074], ["O", 0.0146, 0.3686, 0.6432], ["Zr", 0.3702, 0.9208, 0.5692], ["Al", 0.1428, 0.7091, 0.6846], ["O", 0.7351, 0.3165, 0.8122], ["O", 0.2855, 0.2022, 0.8008], ["O", 0.622, 0.6002, 0.715], ["Zr", 0.2859, 0.346, 0.7537], ["O", 0.2639, 0.2714, 0.6231], ["O", 0.3688, 0.3783, 0.4768], ["O", 0.4544, 0.8203, 0.7477], ["O", 0.1549, 0.6343, 0.9784], ["O", 0.2903, 0.4212, 0.6953], ["O", 0.5375, 0.9795, 0.5564], ["O", 0.4439, 0.9395, 0.6315], ["O", 0.599, 0.0505, 0.4808], ["Zr", 0.4158, 0.5598, 0.6944], ["O", 0.8808, 0.892, 0.4833], ["Zr", 0.614, 0.0136, 0.6388], ["Al", 0.6093, 0.1151, 0.532], ["Al", 0.046, 0.2097, 0.7474], ["O", 0.6875, 0.2505, 0.5136], ["O", 0.5617, 0.4826, 0.5106], ["Al", 0.8741, 0.069, 0.6974], ["O", 0.8122, 0.9678, 0.9627], ["O", 0.7407, 0.1504, 0.8807], ["O", 0.3934, 0.9229, 0.0077], ["Al", 0.8641, 0.069, 0.5947], ["Zr", 0.3879, 0.9158, 0.6956], ["O", 0.1729, 0.2278, 0.7114], ["Zr", 0.2194, 0.6519, 0.9105], ["O", 0.987, 0.8056, 0.9557], ["Zr", 0.6038, 0.2863, 0.8722], ["O", 0.3101, 0.0915, 0.5713], ["O", 0.2964, 0.7103, 0.8026], ["O", 0.4794, 0.1865, 0.8398], ["O", 0.4198, 0.4016, 0.572], ["Zr", 0.098, 0.4593, 0.8394], ["O", 0.6802, 0.806, 0.7623], ["O", 0.544, 0.2767, 0.9327], ["O", 0.3877, 0.7495, 0.946], ["O", 0.1264, 0.265, 0.956], ["O", 0.2562, 0.027, 0.9391], ["Zr", 0.3642, 0.57, 0.5761], ["Al", 0.5384, 0.7342, 0.6196], ["Al", 0.1025, 0.9349, 0.6606], ["O", 0.979, 0.969, 0.5891], ["O", 0.2624, 0.6602, 0.5236], ["Zr", 0.1275, 0.0904, 0.5665], ["Al", 0.5517, 0.2759, 0.7037], ["Al", 0.621, 0.4566, 0.6307], ["O", 0.6129, 0.9186, 0.6952], ["O", 0.5449, 0.5806, 0.6119], ["Al", 0.2348, 0.3633, 0.9334], ["O", 0.617, 0.6515, 0.8884], ["O", 0.1715, 0.4737, 0.9021], ["Al", 0.2107, 0.0611, 0.8049], ["Al", 0.7408, 0.5755, 0.9048], ["O", 0.3411, 0.9887, 0.7857], ["O", 0.0585, 0.2689, 0.8683], ["O", 0.5002, 0.2137, 0.5521], ["O", 0.8183, 0.9996, 0.7446], ["O", 0.0765, 0.5571, 0.6889], ["Zr", 0.175, 0.4328, 0.6441], ["Zr", 0.4373, 0.5622, 0.8201], ["O", 0.1868, 0.9069, 0.5677], ["O", 0.2269, 0.8627, 0.6831], ["O", 0.6848, 0.331, 0.7272], ["O", 0.6689, 0.5637, 0.806], ["O", 0.3833, 0.8769, 0.4954], ["Al", 0.6686, 0.8886, 0.5556], ["O", 0.6441, 0.1112, 0.9776], ["O", 0.7628, 0.4653, 0.6561], ["O", 0.0191, 0.0779, 0.9263], ["Al", 0.5831, 0.7549, 0.7208], ["O", 0.4242, 0.7485, 0.5804], ["Al", 0.7275, 0.4816, 0.712], ["Al", 0.8143, 0.2928, 0.7574], ["Al", 0.5714, 0.3566, 0.5459], ["O", 0.8752, 0.3761, 0.4778], ["Zr", 0.7105, 0.9816, 0.9052], ["Zr", 0.8732, 0.367, 0.6063], ["Zr", 0.9846, 0.7788, 0.8581], ["Al", 0.4461, 0.1248, 0.7854], ["O", 0.6465, 0.8803, 0.8597], ["O", 0.921, 0.2139, 0.7928], ["O", 0.7256, 0.4291, 0.8831], ["O", 0.8751, 0.9098, 0.8881], ["O", 0.3747, 0.886, 0.8613], ["O", 0.835, 0.6524, 0.8669], ["Al", 0.1393, 0.1592, 0.9042], ["O", 0.5225, 0.4075, 0.6726], ["Zr", 0.9855, 0.9032, 0.7637]]}, "structure_after_r2scan": {"lattice_angstrom": [[11.361, 0.0, 0.0], [0.0, 11.361, 0.0], [0.0, 0.0, 30.791]], "sites_fractional": [["Ge", 0.9838, 0.9855, 0.4599], ["Ge", 0.246, 0.2705, 0.4685], ["Ge", 0.9609, 0.4672, 0.446], ["Ge", 0.2748, 0.7478, 0.4732], ["Ge", 0.4712, 0.9712, 0.4544], ["Ge", 0.7523, 0.2714, 0.4625], ["Ge", 0.4823, 0.4662, 0.4584], ["Ge", 0.7584, 0.7922, 0.4645], ["Ge", 0.1163, 0.3612, 0.4114], ["Ge", 0.351, 0.1212, 0.4197], ["Ge", 0.1254, 0.859, 0.4222], ["Ge", 0.3773, 0.6222, 0.4192], ["Ge", 0.6188, 0.3657, 0.4113], ["Ge", 0.8648, 0.1232, 0.4181], ["Ge", 0.6158, 0.8669, 0.4111], ["Ge", 0.8549, 0.632, 0.4173], ["Ge", 0.9915, 0.2375, 0.3676], ["Ge", 0.2402, 0.9916, 0.371], ["Ge", 0.9963, 0.7448, 0.3713], ["Ge", 0.2475, 0.4986, 0.3708], ["Ge", 0.489, 0.2379, 0.3697], ["Ge", 0.7447, 0.9995, 0.3692], ["Ge", 0.495, 0.7399, 0.3675], ["Ge", 0.7423, 0.5001, 0.3685], ["Ge", 0.125, 0.125, 0.3228], ["Ge", 0.375, 0.375, 0.3228], ["Ge", 0.125, 0.625, 0.3228], ["Ge", 0.375, 0.875, 0.3228], ["Ge", 0.625, 0.125, 0.3228], ["Ge", 0.875, 0.375, 0.3228], ["Ge", 0.625, 0.625, 0.3228], ["Ge", 0.875, 0.875, 0.3228], ["Ge", 0.0, 0.0, 0.2767], ["Ge", 0.25, 0.25, 0.2767], ["Ge", 0.0, 0.5, 0.2767], ["Ge", 0.25, 0.75, 0.2767], ["Ge", 0.5, 0.0, 0.2767], ["Ge", 0.75, 0.25, 0.2767], ["Ge", 0.5, 0.5, 0.2767], ["Ge", 0.75, 0.75, 0.2767], ["Ge", 0.125, 0.375, 0.2306], ["Ge", 0.375, 0.125, 0.2306], ["Ge", 0.125, 0.875, 0.2306], ["Ge", 0.375, 0.625, 0.2306], ["Ge", 0.625, 0.375, 0.2306], ["Ge", 0.875, 0.125, 0.2306], ["Ge", 0.625, 0.875, 0.2306], ["Ge", 0.875, 0.625, 0.2306], ["Ge", 0.0, 0.25, 0.1845], ["Ge", 0.25, 0.0, 0.1845], ["Ge", 0.0, 0.75, 0.1845], ["Ge", 0.25, 0.5, 0.1845], ["Ge", 0.5, 0.25, 0.1845], ["Ge", 0.75, 0.0, 0.1845], ["Ge", 0.5, 0.75, 0.1845], ["Ge", 0.75, 0.5, 0.1845], ["Ge", 0.125, 0.125, 0.1384], ["Ge", 0.375, 0.375, 0.1384], ["Ge", 0.125, 0.625, 0.1384], ["Ge", 0.375, 0.875, 0.1384], ["Ge", 0.625, 0.125, 0.1384], ["Ge", 0.875, 0.375, 0.1384], ["Ge", 0.625, 0.625, 0.1384], ["Ge", 0.875, 0.875, 0.1384], ["Ge", 0.0025, 0.0, 0.091], ["Ge", 0.2521, 0.2544, 0.0912], ["Ge", 0.9983, 0.503, 0.0959], ["Ge", 0.2571, 0.7504, 0.0918], ["Ge", 0.4948, 0.006, 0.0894], ["Ge", 0.7533, 0.2515, 0.0911], ["Ge", 0.5037, 0.4996, 0.0891], ["Ge", 0.7518, 0.7488, 0.0911], ["Ge", 0.1265, 0.3889, 0.0509], ["Ge", 0.379, 0.1469, 0.039], ["Ge", 0.1374, 0.8827, 0.0453], ["Ge", 0.3981, 0.6455, 0.0435], ["Ge", 0.6367, 0.3762, 0.0407], ["Ge", 0.8918, 0.1385, 0.0445], ["Ge", 0.6248, 0.8738, 0.046], ["Ge", 0.8873, 0.6256, 0.047], ["Ge", 0.0066, 0.2845, 0.9985], ["Ge", 0.2658, 0.0039, 0.9954], ["Ge", 0.0339, 0.7348, 0.0035], ["Ge", 0.2478, 0.5266, 0.0102], ["Ge", 0.5408, 0.2341, 0.9886], ["Ge", 0.7383, 0.025, 0.0098], ["Ge", 0.4828, 0.8058, 0.9871], ["Ge", 0.7939, 0.4815, 0.0004], ["O", 0.0828, 0.8252, 0.8049], ["O", 0.9902, 0.7263, 0.546], ["O", 0.5675, 0.8727, 0.9387], ["O", 0.1686, 0.0437, 0.8598], ["O", 0.3483, 0.62, 0.8788], ["O", 0.3311, 0.0754, 0.6891], ["O", 0.4552, 0.4013, 0.8506], ["O", 0.8958, 0.3782, 0.9757], ["O", 0.8583, 0.8107, 0.8043], ["O", 0.7143, 0.0318, 0.563], ["Al", 0.652, 0.9537, 0.7468], ["Al", 0.335, 0.2867, 0.8453], ["O", 0.8896, 0.2069, 0.7125], ["O", 0.2832, 0.5807, 0.6377], ["Zr", 0.8715, 0.2404, 0.8501], ["O", 0.04, 0.7595, 0.7287], ["O", 0.168, 0.4944, 0.5791], ["O", 0.0631, 0.5273, 0.4829], ["Al", 0.0366, 0.8337, 0.5796], ["Al", 0.3333, 0.2499, 0.5683], ["Al", 0.2358, 0.9301, 0.89], ["O", 0.2626, 0.2504, 0.8947], ["O", 0.1394, 0.8099, 0.896], ["O", 0.6822, 0.7832, 0.5139], ["O", 0.0607, 0.5696, 0.7814], ["O", 0.3033, 0.4436, 0.9663], ["O", 0.0675, 0.0569, 0.7712], ["O", 0.4611, 0.7326, 0.6727], ["Al", 0.0011, 0.4867, 0.7368], ["O", 0.8454, 0.4467, 0.7419], ["O", 0.4236, 0.2441, 0.7438], ["Al", 0.7533, 0.4552, 0.8246], ["Al", 0.2221, 0.1578, 0.6634], ["O", 0.5621, 0.1573, 0.6649], ["O", 0.2403, 0.6547, 0.7194], ["Al", 0.941, 0.9386, 0.9371], ["O", 0.1286, 0.0613, 0.6336], ["O", 0.7469, 0.5685, 0.9575], ["O", 0.2136, 0.2493, 0.5255], ["Zr", 0.0376, 0.5645, 0.5428], ["O", 0.8992, 0.48, 0.5651], ["O", 0.6345, 0.8267, 0.6062], ["O", 0.0567, 0.786, 0.6346], ["O", 0.9022, 0.4208, 0.8365], ["O", 0.6525, 0.368, 0.5886], ["O", 0.2511, 0.4139, 0.8186], ["Al", 0.1497, 0.6974, 0.7696], ["Zr", 0.6909, 0.7289, 0.8214], ["O", 0.0672, 0.623, 0.8628], ["O", 0.3888, 0.491, 0.7577], ["Al", 0.3749, 0.8286, 0.801], ["O", 0.4931, 0.723, 0.8202], ["O", 0.9005, 0.2042, 0.5831], ["O", 0.5604, 0.0534, 0.7692], ["O", 0.7814, 0.0482, 0.6449], ["Zr", 0.481, 0.7673, 0.8907], ["O", 0.069, 0.3558, 0.7623], ["O", 0.9794, 0.9722, 0.6949], ["O", 0.0515, 0.0588, 0.5041], ["O", 0.9936, 0.364, 0.6409], ["Zr", 0.3538, 0.9169, 0.5657], ["Al", 0.1236, 0.7008, 0.6828], ["O", 0.7175, 0.3079, 0.8102], ["O", 0.2668, 0.198, 0.8], ["O", 0.5977, 0.5957, 0.7139], ["Zr", 0.2657, 0.3401, 0.7519], ["O", 0.2436, 0.2669, 0.6207], ["O", 0.3633, 0.3713, 0.4735], ["O", 0.434, 0.8147, 0.7466], ["O", 0.1453, 0.6311, 0.9787], ["O", 0.2662, 0.4157, 0.6937], ["O", 0.5192, 0.9746, 0.5521], ["O", 0.426, 0.9346, 0.6291], ["O", 0.5861, 0.0517, 0.4783], ["Zr", 0.386, 0.5588, 0.6947], ["O", 0.8686, 0.8945, 0.4808], ["Zr", 0.5945, 0.0092, 0.6371], ["Al", 0.5942, 0.1132, 0.5299], ["Al", 0.0264, 0.2026, 0.7459], ["O", 0.6733, 0.2491, 0.5123], ["O", 0.5487, 0.4799, 0.5094], ["Al", 0.8557, 0.0644, 0.6941], ["O", 0.801, 0.9639, 0.9614], ["O", 0.7241, 0.1457, 0.8794], ["O", 0.3954, 0.9222, 0.0053], ["Al", 0.8447, 0.0655, 0.592], ["Zr", 0.3701, 0.9109, 0.6937], ["O", 0.1536, 0.217, 0.7102], ["Zr", 0.1998, 0.6431, 0.9103], ["O", 0.9763, 0.7987, 0.9569], ["Zr", 0.5847, 0.284, 0.8717], ["O", 0.296, 0.088, 0.5691], ["O", 0.2802, 0.6985, 0.8012], ["O", 0.4623, 0.1834, 0.8382], ["O", 0.3994, 0.4, 0.5697], ["Zr", 0.0777, 0.4545, 0.8375], ["O", 0.6612, 0.8014, 0.7604], ["O", 0.5299, 0.273, 0.9326], ["O", 0.3834, 0.7409, 0.9466], ["O", 0.1124, 0.2597, 0.9553], ["O", 0.2504, 0.015, 0.9382], ["Zr", 0.3421, 0.5688, 0.5743], ["Al", 0.5159, 0.7319, 0.6185], ["Al", 0.0876, 0.9291, 0.6588], ["O", 0.9621, 0.9692, 0.5845], ["O", 0.2537, 0.658, 0.5202], ["Zr", 0.1152, 0.0864, 0.563], ["Al", 0.5305, 0.2722, 0.702], ["Al", 0.5963, 0.455, 0.6307], ["O", 0.5915, 0.9145, 0.6935], ["O", 0.5211, 0.5781, 0.6105], ["Al", 0.2178, 0.358, 0.932], ["O", 0.6058, 0.6469, 0.8847], ["O", 0.1508, 0.4662, 0.9006], ["Al", 0.1955, 0.0573, 0.8038], ["Al", 0.7287, 0.5719, 0.9027], ["O", 0.3256, 0.9838, 0.7856], ["O", 0.0384, 0.2563, 0.8666], ["O", 0.4846, 0.2112, 0.5505], ["O", 0.8, 0.9928, 0.7408], ["O", 0.0564, 0.5497, 0.6865], ["Zr", 0.1524, 0.4286, 0.6418], ["Zr", 0.4059, 0.5597, 0.8189], ["O", 0.1703, 0.9047, 0.5633], ["O", 0.2082, 0.8576, 0.6833], ["O", 0.6637, 0.3262, 0.7259], ["O", 0.6723, 0.5629, 0.8002], ["O", 0.3696, 0.8758, 0.4924], ["Al", 0.65, 0.8841, 0.5534], ["O", 0.6362, 0.1105, 0.9778], ["O", 0.7382, 0.4638, 0.6561], ["O", 0.0128, 0.0665, 0.9278], ["Al", 0.5618, 0.7489, 0.7198], ["O", 0.4022, 0.7455, 0.5793], ["Al", 0.7048, 0.4785, 0.7123], ["Al", 0.7956, 0.2866, 0.7545], ["Al", 0.5538, 0.3547, 0.5443], ["O", 0.8652, 0.3738, 0.4768], ["Zr", 0.699, 0.9744, 0.904], ["Zr", 0.8464, 0.3649, 0.6061], ["Zr", 0.9691, 0.7708, 0.8553], ["Al", 0.4304, 0.12, 0.7842], ["O", 0.6321, 0.8762, 0.8582], ["O", 0.9038, 0.2072, 0.7896], ["O", 0.7057, 0.4272, 0.88], ["O", 0.8669, 0.9045, 0.8872], ["O", 0.3588, 0.8761, 0.8605], ["O", 0.8242, 0.6533, 0.8662], ["Al", 0.1225, 0.1531, 0.9028], ["O", 0.4977, 0.4038, 0.6718], ["Zr", 0.9664, 0.8975, 0.7591]]}, "definitions": "The barrier for holes is the channel's valence edge less the insulator's, and that for electrons is the insulator's conduction edge less the channel's. By our own rule, the glass's valence edge passes over one filled level for every 20 anions, which in oxides usually puts it 0.2 to 0.7 eV under the highest, and with nitrogen can put it further. Its conduction edge passes over up to as many empty levels that are spread over fewer than ten atoms.", "run_times": ["r²SCAN and HSE06 on the channel's crystal in our DFT code (8 atoms): 44 s on 16 vCPUs (Intel Xeon).", "melt, quench and vibrations of the glass with PET-MAD, 6 runs (108 atoms): 985 to 3,198 s each on 4 vCPUs (AMD EPYC, Intel Xeon).", "r²SCAN relaxation of the glass in our DFT code, 6 runs (108 atoms): 69 to 282 s each on 16 vCPUs (AMD EPYC, Intel Xeon).", "levels of the glass in our DFT code, once with HSE06 and twice with dielectric-dependent PBE0, 6 runs (108 atoms): 236 to 320 s each on 16 vCPUs (AMD EPYC).", "melt and quench of the insulator on the channel with PET-MAD, 10 runs (239 atoms): 678 to 1,174 s each on 16 vCPUs (AMD EPYC, Intel Xeon).", "r²SCAN relaxation of the stack in our DFT code, 10 runs (239 atoms): 164 to 613 s each on 16 vCPUs (AMD EPYC, Intel Xeon)."]}